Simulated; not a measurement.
{"series": "A molecule breaks one of a surface atom's bonds (the etchant: H₂O; the proton's relay: H₂O; the surface: Si₀.₅Ge₀.₅(100)-(2×1), with one H on each dimer atom; the site: 1; the atom's end groups at first: (OH); the kind of bond: one to the solid; the earlier steps' gas: H₂O)", "what_changes": "the number of earlier steps on that atom, and where an atom has unlike bonds the one that breaks", "about": "These values are gathered from the members' own records, and the series may have further members that aren't given here. A pair of members is compared in the methods that have both. The methods disagree on it if two put it in opposite orders, each by more than any stated margin, and it's otherwise too close to tell if one is within that margin. Signs are counted likewise. A percentage is null where the mean size is within the margin. Agreement between methods doesn't show that they're right.", "quantities": [{"quantity": "the barrier from the lowest earlier minimum on the surface to the saddle, in eV", "methods_and_checks": [{"for": ["0, (*Ge)₂(*SiH)Ge(OH), bond to *SiH (a dimer bond)"], "about": "Plane-wave PAW DFT on slabs in the DFT code, with no zero-point terms. A learned potential proposed the structures, r²SCAN+rVV10 converged them, and any other method is a single point on those. Where 17 saddles from the same search were set against experiments, mostly for small molecules on silicon and metals, r²SCAN+rVV10's energy from the gas was off by 0.38 eV on average (70% of their mean size), and too low in 16. Against seven measured activation energies of eliminations from silanes, halodisilanes and germanes in the gas, r²SCAN+rVV10 with zero-point terms was off by 0.18 eV on average (8%), and missed our mark on the changes between like reactions (0.28 eV off, or about 100% of their mean size). On those molecules ωB97M-V (7%) and CCSD(T) (5%) met our marks. The highest step of one atom's removal didn't predict the measured activation energies of eight whole etches of Si and SiO₂, and missed our mark. Three of those, all by halogens or their atoms, had a stage for which no path to a stable product was found, and the other five were off by 0.8 eV on average (about 80%). RPBE has no dispersion term, so can put a state that dispersion binds, as it does a large adsorbed molecule, far too high. The methods' agreement is therefore also counted without it."}, {"for": ["1, (*Ge)₂Ge(OH)₂, bond to *Ge (a back bond)", "2, (*Ge)Ge(OH)₃, bond to *Ge (a back bond)"], "about": "Plane-wave PAW DFT on slabs in the DFT code, with no zero-point terms. A learned potential proposed the structures, r²SCAN+rVV10 converged them, and any other method is a single point on those. Where 17 saddles from the same search were set against experiments, mostly for small molecules on silicon and metals, r²SCAN+rVV10's energy from the gas was off by 0.38 eV on average (70% of their mean size), and too low in 16. Against seven measured activation energies of eliminations from silanes, halodisilanes and germanes in the gas, r²SCAN+rVV10 with zero-point terms was off by 0.18 eV on average (8%), and missed our mark on the changes between like reactions (0.28 eV off, or about 100% of their mean size). On those molecules ωB97M-V (7%) and CCSD(T) (5%) met our marks. The highest step of one atom's removal didn't predict the measured activation energies of eight whole etches of Si and SiO₂, and missed our mark. Three of those, all by halogens or their atoms, had a stage for which no path to a stable product was found, and the other five were off by 0.8 eV on average (about 80%). RPBE has no dispersion term, so can put a state that dispersion binds, as it does a large adsorbed molecule, far too high. The methods' agreement is therefore also counted without it. A value “on a cluster” is a hybrid's on the slab, corrected to the named method on a cluster that is cut from it, and so isn't independent of that hybrid's."}], "members": [{"member": "0, (*Ge)₂(*SiH)Ge(OH), bond to *SiH (a dimer bond)", "note": "Only a part of the step has a saddle."}, {"member": "1, (*Ge)₂Ge(OH)₂, bond to *Ge (a back bond)", "note": "Its own record lists a doubt.", "r²SCAN+rVV10": 1.91, "CCSD(T) on a cluster": 2.24, "HSE06-D3(BJ)": 2.13, "rev-vdW-DF2": 1.93, "RPBE": 2.2, "ωB97M-V": 2.13}, {"member": "2, (*Ge)Ge(OH)₃, bond to *Ge (a back bond)", "note": "Its own record lists a doubt. Earlier steps left its group in a pit, and the value includes the relief of any strain there.", "r²SCAN+rVV10": 1.7, "CCSD(T) on a cluster": 2.04, "HSE06-D3(BJ)": 1.77, "rev-vdW-DF2": 1.7, "RPBE": 1.77, "ωB97M-V": 1.97}], "agreement": {"margin": 0.03, "all methods but CCSD(T) on a cluster and RPBE": {"on_each_member's_sign": {"agree": 2, "disagree": 0}, "on_each_pair's_order": {"agree": 1, "disagree": 0}}, "all methods": {"on_each_member's_sign": {"agree": 2, "disagree": 0}, "on_each_pair's_order": {"agree": 1, "disagree": 0}}, "HSE06-D3(BJ) against r²SCAN+rVV10": {"on_each_member's_sign": {"agree": 2, "disagree": 0}, "on_each_pair's_order": {"agree": 1, "disagree": 0}, "mean_difference": 0.145, "mean_absolute_difference_as_percent_of_the_mean_size": 8.0, "mean_absolute_difference_in_changes_between_members_as_percent_of_their_mean_size": 71.4}, "rev-vdW-DF2 against r²SCAN+rVV10": {"on_each_member's_sign": {"agree": 2, "disagree": 0}, "on_each_pair's_order": {"agree": 1, "disagree": 0}, "mean_difference": 0.01, "mean_absolute_difference_as_percent_of_the_mean_size": 0.6, "mean_absolute_difference_in_changes_between_members_as_percent_of_their_mean_size": 9.5}, "ωB97M-V against r²SCAN+rVV10": {"on_each_member's_sign": {"agree": 2, "disagree": 0}, "on_each_pair's_order": {"agree": 1, "disagree": 0}, "mean_difference": 0.245, "mean_absolute_difference_as_percent_of_the_mean_size": 13.6, "mean_absolute_difference_in_changes_between_members_as_percent_of_their_mean_size": 23.8}, "CCSD(T) on a cluster against r²SCAN+rVV10": {"on_each_member's_sign": {"agree": 2, "disagree": 0}, "on_each_pair's_order": {"agree": 1, "disagree": 0}, "mean_difference": 0.335, "mean_absolute_difference_as_percent_of_the_mean_size": 18.6, "mean_absolute_difference_in_changes_between_members_as_percent_of_their_mean_size": 4.8}, "RPBE against r²SCAN+rVV10": {"on_each_member's_sign": {"agree": 2, "disagree": 0}, "on_each_pair's_order": {"agree": 1, "disagree": 0}, "mean_difference": 0.18, "mean_absolute_difference_as_percent_of_the_mean_size": 10.0, "mean_absolute_difference_in_changes_between_members_as_percent_of_their_mean_size": 104.8}}}, {"quantity": "the largest rise on the whole way from the reactants to the products, any desorption included, in eV", "methods_and_checks": [{"for": ["0, (*Ge)₂(*SiH)Ge(OH), bond to *SiH (a dimer bond)"], "about": "Plane-wave PAW DFT on slabs in the DFT code, with no zero-point terms. A learned potential proposed the structures, r²SCAN+rVV10 converged them, and any other method is a single point on those. Where 17 saddles from the same search were set against experiments, mostly for small molecules on silicon and metals, r²SCAN+rVV10's energy from the gas was off by 0.38 eV on average (70% of their mean size), and too low in 16. Against seven measured activation energies of eliminations from silanes, halodisilanes and germanes in the gas, r²SCAN+rVV10 with zero-point terms was off by 0.18 eV on average (8%), and missed our mark on the changes between like reactions (0.28 eV off, or about 100% of their mean size). On those molecules ωB97M-V (7%) and CCSD(T) (5%) met our marks. The highest step of one atom's removal didn't predict the measured activation energies of eight whole etches of Si and SiO₂, and missed our mark. Three of those, all by halogens or their atoms, had a stage for which no path to a stable product was found, and the other five were off by 0.8 eV on average (about 80%). RPBE has no dispersion term, so can put a state that dispersion binds, as it does a large adsorbed molecule, far too high. The methods' agreement is therefore also counted without it."}, {"for": ["1, (*Ge)₂Ge(OH)₂, bond to *Ge (a back bond)", "2, (*Ge)Ge(OH)₃, bond to *Ge (a back bond)"], "about": "Plane-wave PAW DFT on slabs in the DFT code, with no zero-point terms. A learned potential proposed the structures, r²SCAN+rVV10 converged them, and any other method is a single point on those. Where 17 saddles from the same search were set against experiments, mostly for small molecules on silicon and metals, r²SCAN+rVV10's energy from the gas was off by 0.38 eV on average (70% of their mean size), and too low in 16. Against seven measured activation energies of eliminations from silanes, halodisilanes and germanes in the gas, r²SCAN+rVV10 with zero-point terms was off by 0.18 eV on average (8%), and missed our mark on the changes between like reactions (0.28 eV off, or about 100% of their mean size). On those molecules ωB97M-V (7%) and CCSD(T) (5%) met our marks. The highest step of one atom's removal didn't predict the measured activation energies of eight whole etches of Si and SiO₂, and missed our mark. Three of those, all by halogens or their atoms, had a stage for which no path to a stable product was found, and the other five were off by 0.8 eV on average (about 80%). RPBE has no dispersion term, so can put a state that dispersion binds, as it does a large adsorbed molecule, far too high. The methods' agreement is therefore also counted without it. A value “on a cluster” is a hybrid's on the slab, corrected to the named method on a cluster that is cut from it, and so isn't independent of that hybrid's."}], "members": [{"member": "0, (*Ge)₂(*SiH)Ge(OH), bond to *SiH (a dimer bond)", "note": "Only a part of the step has a saddle."}, {"member": "1, (*Ge)₂Ge(OH)₂, bond to *Ge (a back bond)", "note": "Its own record lists a doubt.", "r²SCAN+rVV10": 1.91, "CCSD(T) on a cluster": 2.24, "HSE06-D3(BJ)": 2.13, "rev-vdW-DF2": 1.93, "RPBE": 2.2, "ωB97M-V": 2.13}, {"member": "2, (*Ge)Ge(OH)₃, bond to *Ge (a back bond)", "note": "Its own record lists a doubt. Earlier steps left its group in a pit, and the value includes the relief of any strain there.", "r²SCAN+rVV10": 1.7, "CCSD(T) on a cluster": 2.04, "HSE06-D3(BJ)": 1.77, "rev-vdW-DF2": 1.7, "RPBE": 1.77, "ωB97M-V": 1.97}], "agreement": {"margin": 0.03, "all methods but CCSD(T) on a cluster and RPBE": {"on_each_member's_sign": {"agree": 2, "disagree": 0}, "on_each_pair's_order": {"agree": 1, "disagree": 0}}, "all methods": {"on_each_member's_sign": {"agree": 2, "disagree": 0}, "on_each_pair's_order": {"agree": 1, "disagree": 0}}, "HSE06-D3(BJ) against r²SCAN+rVV10": {"on_each_member's_sign": {"agree": 2, "disagree": 0}, "on_each_pair's_order": {"agree": 1, "disagree": 0}, "mean_difference": 0.145, "mean_absolute_difference_as_percent_of_the_mean_size": 8.0, "mean_absolute_difference_in_changes_between_members_as_percent_of_their_mean_size": 71.4}, "rev-vdW-DF2 against r²SCAN+rVV10": {"on_each_member's_sign": {"agree": 2, "disagree": 0}, "on_each_pair's_order": {"agree": 1, "disagree": 0}, "mean_difference": 0.01, "mean_absolute_difference_as_percent_of_the_mean_size": 0.6, "mean_absolute_difference_in_changes_between_members_as_percent_of_their_mean_size": 9.5}, "ωB97M-V against r²SCAN+rVV10": {"on_each_member's_sign": {"agree": 2, "disagree": 0}, "on_each_pair's_order": {"agree": 1, "disagree": 0}, "mean_difference": 0.245, "mean_absolute_difference_as_percent_of_the_mean_size": 13.6, "mean_absolute_difference_in_changes_between_members_as_percent_of_their_mean_size": 23.8}, "CCSD(T) on a cluster against r²SCAN+rVV10": {"on_each_member's_sign": {"agree": 2, "disagree": 0}, "on_each_pair's_order": {"agree": 1, "disagree": 0}, "mean_difference": 0.335, "mean_absolute_difference_as_percent_of_the_mean_size": 18.6, "mean_absolute_difference_in_changes_between_members_as_percent_of_their_mean_size": 4.8}, "RPBE against r²SCAN+rVV10": {"on_each_member's_sign": {"agree": 2, "disagree": 0}, "on_each_pair's_order": {"agree": 1, "disagree": 0}, "mean_difference": 0.18, "mean_absolute_difference_as_percent_of_the_mean_size": 10.0, "mean_absolute_difference_in_changes_between_members_as_percent_of_their_mean_size": 104.8}}}, {"quantity": "the saddle's energy from the gas, in eV", "methods_and_checks": [{"for": ["0, (*Ge)₂(*SiH)Ge(OH), bond to *SiH (a dimer bond)"], "about": "Plane-wave PAW DFT on slabs in the DFT code, with no zero-point terms. A learned potential proposed the structures, r²SCAN+rVV10 converged them, and any other method is a single point on those. Where 17 saddles from the same search were set against experiments, mostly for small molecules on silicon and metals, r²SCAN+rVV10's energy from the gas was off by 0.38 eV on average (70% of their mean size), and too low in 16. Against seven measured activation energies of eliminations from silanes, halodisilanes and germanes in the gas, r²SCAN+rVV10 with zero-point terms was off by 0.18 eV on average (8%), and missed our mark on the changes between like reactions (0.28 eV off, or about 100% of their mean size). On those molecules ωB97M-V (7%) and CCSD(T) (5%) met our marks. The highest step of one atom's removal didn't predict the measured activation energies of eight whole etches of Si and SiO₂, and missed our mark. Three of those, all by halogens or their atoms, had a stage for which no path to a stable product was found, and the other five were off by 0.8 eV on average (about 80%). RPBE has no dispersion term, so can put a state that dispersion binds, as it does a large adsorbed molecule, far too high. The methods' agreement is therefore also counted without it."}, {"for": ["1, (*Ge)₂Ge(OH)₂, bond to *Ge (a back bond)", "2, (*Ge)Ge(OH)₃, bond to *Ge (a back bond)"], "about": "Plane-wave PAW DFT on slabs in the DFT code, with no zero-point terms. A learned potential proposed the structures, r²SCAN+rVV10 converged them, and any other method is a single point on those. Where 17 saddles from the same search were set against experiments, mostly for small molecules on silicon and metals, r²SCAN+rVV10's energy from the gas was off by 0.38 eV on average (70% of their mean size), and too low in 16. Against seven measured activation energies of eliminations from silanes, halodisilanes and germanes in the gas, r²SCAN+rVV10 with zero-point terms was off by 0.18 eV on average (8%), and missed our mark on the changes between like reactions (0.28 eV off, or about 100% of their mean size). On those molecules ωB97M-V (7%) and CCSD(T) (5%) met our marks. The highest step of one atom's removal didn't predict the measured activation energies of eight whole etches of Si and SiO₂, and missed our mark. Three of those, all by halogens or their atoms, had a stage for which no path to a stable product was found, and the other five were off by 0.8 eV on average (about 80%). RPBE has no dispersion term, so can put a state that dispersion binds, as it does a large adsorbed molecule, far too high. The methods' agreement is therefore also counted without it. A value “on a cluster” is a hybrid's on the slab, corrected to the named method on a cluster that is cut from it, and so isn't independent of that hybrid's."}], "members": [{"member": "0, (*Ge)₂(*SiH)Ge(OH), bond to *SiH (a dimer bond)", "note": "Only a part of the step has a saddle."}, {"member": "1, (*Ge)₂Ge(OH)₂, bond to *Ge (a back bond)", "note": "Its own record lists a doubt.", "r²SCAN+rVV10": 0.86, "CCSD(T) on a cluster": 1.26, "HSE06-D3(BJ)": 1.13, "rev-vdW-DF2": 0.97, "RPBE": 1.81, "ωB97M-V": 1.13}, {"member": "2, (*Ge)Ge(OH)₃, bond to *Ge (a back bond)", "note": "Its own record lists a doubt. Earlier steps left its group in a pit, and the value includes the relief of any strain there.", "r²SCAN+rVV10": 0.69, "CCSD(T) on a cluster": 1.13, "HSE06-D3(BJ)": 0.8, "rev-vdW-DF2": 0.73, "RPBE": 1.25, "ωB97M-V": 1.05}], "agreement": {"margin": 0.03, "all methods but CCSD(T) on a cluster and RPBE": {"on_each_member's_sign": {"agree": 2, "disagree": 0}, "on_each_pair's_order": {"agree": 1, "disagree": 0}}, "all methods": {"on_each_member's_sign": {"agree": 2, "disagree": 0}, "on_each_pair's_order": {"agree": 1, "disagree": 0}}, "HSE06-D3(BJ) against r²SCAN+rVV10": {"on_each_member's_sign": {"agree": 2, "disagree": 0}, "on_each_pair's_order": {"agree": 1, "disagree": 0}, "mean_difference": 0.19, "mean_absolute_difference_as_percent_of_the_mean_size": 24.5, "mean_absolute_difference_in_changes_between_members_as_percent_of_their_mean_size": 94.1}, "rev-vdW-DF2 against r²SCAN+rVV10": {"on_each_member's_sign": {"agree": 2, "disagree": 0}, "on_each_pair's_order": {"agree": 1, "disagree": 0}, "mean_difference": 0.075, "mean_absolute_difference_as_percent_of_the_mean_size": 9.7, "mean_absolute_difference_in_changes_between_members_as_percent_of_their_mean_size": 41.2}, "ωB97M-V against r²SCAN+rVV10": {"on_each_member's_sign": {"agree": 2, "disagree": 0}, "on_each_pair's_order": {"agree": 1, "disagree": 0}, "mean_difference": 0.315, "mean_absolute_difference_as_percent_of_the_mean_size": 40.6, "mean_absolute_difference_in_changes_between_members_as_percent_of_their_mean_size": 52.9}, "CCSD(T) on a cluster against r²SCAN+rVV10": {"on_each_member's_sign": {"agree": 2, "disagree": 0}, "on_each_pair's_order": {"agree": 1, "disagree": 0}, "mean_difference": 0.42, "mean_absolute_difference_as_percent_of_the_mean_size": 54.2, "mean_absolute_difference_in_changes_between_members_as_percent_of_their_mean_size": 23.5}, "RPBE against r²SCAN+rVV10": {"on_each_member's_sign": {"agree": 2, "disagree": 0}, "on_each_pair's_order": {"agree": 1, "disagree": 0}, "mean_difference": 0.755, "mean_absolute_difference_as_percent_of_the_mean_size": 97.4, "mean_absolute_difference_in_changes_between_members_as_percent_of_their_mean_size": 229.4}}}, {"quantity": "the adsorption energy, in eV", "methods_and_checks": [{"for": ["0, (*Ge)₂(*SiH)Ge(OH), bond to *SiH (a dimer bond)"], "about": "Plane-wave PAW DFT on slabs in the DFT code, with no zero-point terms. A learned potential proposed the structures, r²SCAN+rVV10 converged them, and any other method is a single point on those. Where 17 saddles from the same search were set against experiments, mostly for small molecules on silicon and metals, r²SCAN+rVV10's energy from the gas was off by 0.38 eV on average (70% of their mean size), and too low in 16. Against seven measured activation energies of eliminations from silanes, halodisilanes and germanes in the gas, r²SCAN+rVV10 with zero-point terms was off by 0.18 eV on average (8%), and missed our mark on the changes between like reactions (0.28 eV off, or about 100% of their mean size). On those molecules ωB97M-V (7%) and CCSD(T) (5%) met our marks. The highest step of one atom's removal didn't predict the measured activation energies of eight whole etches of Si and SiO₂, and missed our mark. Three of those, all by halogens or their atoms, had a stage for which no path to a stable product was found, and the other five were off by 0.8 eV on average (about 80%). RPBE has no dispersion term, so can put a state that dispersion binds, as it does a large adsorbed molecule, far too high. The methods' agreement is therefore also counted without it."}, {"for": ["1, (*Ge)₂Ge(OH)₂, bond to *Ge (a back bond)", "2, (*Ge)Ge(OH)₃, bond to *Ge (a back bond)"], "about": "Plane-wave PAW DFT on slabs in the DFT code, with no zero-point terms. A learned potential proposed the structures, r²SCAN+rVV10 converged them, and any other method is a single point on those. Where 17 saddles from the same search were set against experiments, mostly for small molecules on silicon and metals, r²SCAN+rVV10's energy from the gas was off by 0.38 eV on average (70% of their mean size), and too low in 16. Against seven measured activation energies of eliminations from silanes, halodisilanes and germanes in the gas, r²SCAN+rVV10 with zero-point terms was off by 0.18 eV on average (8%), and missed our mark on the changes between like reactions (0.28 eV off, or about 100% of their mean size). On those molecules ωB97M-V (7%) and CCSD(T) (5%) met our marks. The highest step of one atom's removal didn't predict the measured activation energies of eight whole etches of Si and SiO₂, and missed our mark. Three of those, all by halogens or their atoms, had a stage for which no path to a stable product was found, and the other five were off by 0.8 eV on average (about 80%). RPBE has no dispersion term, so can put a state that dispersion binds, as it does a large adsorbed molecule, far too high. The methods' agreement is therefore also counted without it. A value “on a cluster” is a hybrid's on the slab, corrected to the named method on a cluster that is cut from it, and so isn't independent of that hybrid's."}], "members": [{"member": "0, (*Ge)₂(*SiH)Ge(OH), bond to *SiH (a dimer bond)", "note": "Its own record lists a doubt.", "r²SCAN+rVV10": -1.01, "HSE06-D3(BJ)": -0.91, "rev-vdW-DF2": -0.88, "RPBE": -0.1, "ωB97M-V": -0.99}, {"member": "1, (*Ge)₂Ge(OH)₂, bond to *Ge (a back bond)", "note": "Its own record lists a doubt.", "r²SCAN+rVV10": -1.04, "CCSD(T) on a cluster": -0.98, "HSE06-D3(BJ)": -1.0, "rev-vdW-DF2": -0.96, "RPBE": -0.39, "ωB97M-V": -1.0}, {"member": "2, (*Ge)Ge(OH)₃, bond to *Ge (a back bond)", "note": "Its own record lists a doubt. Earlier steps left its group in a pit, and the value includes the relief of any strain there.", "r²SCAN+rVV10": -1.01, "CCSD(T) on a cluster": -0.92, "HSE06-D3(BJ)": -0.97, "rev-vdW-DF2": -0.97, "RPBE": -0.52, "ωB97M-V": -0.92}], "agreement": {"margin": 0.03, "all methods but RPBE and CCSD(T) on a cluster": {"on_each_member's_sign": {"agree": 3, "disagree": 0}, "on_each_pair's_order": {"agree": 0, "disagree": 1, "too_close_to_tell": 2}}, "all methods": {"on_each_member's_sign": {"agree": 3, "disagree": 0}, "on_each_pair's_order": {"agree": 0, "disagree": 2, "too_close_to_tell": 1}}, "HSE06-D3(BJ) against r²SCAN+rVV10": {"on_each_member's_sign": {"agree": 3, "disagree": 0}, "on_each_pair's_order": {"agree": 0, "disagree": 0, "too_close_to_tell": 3}, "mean_difference": 0.06, "mean_absolute_difference_as_percent_of_the_mean_size": 5.9, "mean_absolute_difference_in_changes_between_members_as_percent_of_their_mean_size": null}, "rev-vdW-DF2 against r²SCAN+rVV10": {"on_each_member's_sign": {"agree": 3, "disagree": 0}, "on_each_pair's_order": {"agree": 0, "disagree": 0, "too_close_to_tell": 3}, "mean_difference": 0.0833, "mean_absolute_difference_as_percent_of_the_mean_size": 8.2, "mean_absolute_difference_in_changes_between_members_as_percent_of_their_mean_size": null}, "ωB97M-V against r²SCAN+rVV10": {"on_each_member's_sign": {"agree": 3, "disagree": 0}, "on_each_pair's_order": {"agree": 0, "disagree": 0, "too_close_to_tell": 3}, "mean_difference": 0.05, "mean_absolute_difference_as_percent_of_the_mean_size": 4.9, "mean_absolute_difference_in_changes_between_members_as_percent_of_their_mean_size": null}, "RPBE against r²SCAN+rVV10": {"on_each_member's_sign": {"agree": 3, "disagree": 0}, "on_each_pair's_order": {"agree": 0, "disagree": 0, "too_close_to_tell": 3}, "mean_difference": 0.683, "mean_absolute_difference_as_percent_of_the_mean_size": 67.0, "mean_absolute_difference_in_changes_between_members_as_percent_of_their_mean_size": null}, "CCSD(T) on a cluster against r²SCAN+rVV10": {"on_each_member's_sign": {"agree": 2, "disagree": 0}, "on_each_pair's_order": {"agree": 0, "disagree": 0, "too_close_to_tell": 1}, "mean_difference": 0.075, "mean_absolute_difference_as_percent_of_the_mean_size": 7.3, "mean_absolute_difference_in_changes_between_members_as_percent_of_their_mean_size": 100.0}}}, {"quantity": "the reaction energy, in eV", "methods_and_checks": [{"for": ["0, (*Ge)₂(*SiH)Ge(OH), bond to *SiH (a dimer bond)"], "about": "Plane-wave PAW DFT on slabs in the DFT code, with no zero-point terms. A learned potential proposed the structures, r²SCAN+rVV10 converged them, and any other method is a single point on those. Where 17 saddles from the same search were set against experiments, mostly for small molecules on silicon and metals, r²SCAN+rVV10's energy from the gas was off by 0.38 eV on average (70% of their mean size), and too low in 16. Against seven measured activation energies of eliminations from silanes, halodisilanes and germanes in the gas, r²SCAN+rVV10 with zero-point terms was off by 0.18 eV on average (8%), and missed our mark on the changes between like reactions (0.28 eV off, or about 100% of their mean size). On those molecules ωB97M-V (7%) and CCSD(T) (5%) met our marks. The highest step of one atom's removal didn't predict the measured activation energies of eight whole etches of Si and SiO₂, and missed our mark. Three of those, all by halogens or their atoms, had a stage for which no path to a stable product was found, and the other five were off by 0.8 eV on average (about 80%). RPBE has no dispersion term, so can put a state that dispersion binds, as it does a large adsorbed molecule, far too high. The methods' agreement is therefore also counted without it."}, {"for": ["1, (*Ge)₂Ge(OH)₂, bond to *Ge (a back bond)", "2, (*Ge)Ge(OH)₃, bond to *Ge (a back bond)"], "about": "Plane-wave PAW DFT on slabs in the DFT code, with no zero-point terms. A learned potential proposed the structures, r²SCAN+rVV10 converged them, and any other method is a single point on those. Where 17 saddles from the same search were set against experiments, mostly for small molecules on silicon and metals, r²SCAN+rVV10's energy from the gas was off by 0.38 eV on average (70% of their mean size), and too low in 16. Against seven measured activation energies of eliminations from silanes, halodisilanes and germanes in the gas, r²SCAN+rVV10 with zero-point terms was off by 0.18 eV on average (8%), and missed our mark on the changes between like reactions (0.28 eV off, or about 100% of their mean size). On those molecules ωB97M-V (7%) and CCSD(T) (5%) met our marks. The highest step of one atom's removal didn't predict the measured activation energies of eight whole etches of Si and SiO₂, and missed our mark. Three of those, all by halogens or their atoms, had a stage for which no path to a stable product was found, and the other five were off by 0.8 eV on average (about 80%). RPBE has no dispersion term, so can put a state that dispersion binds, as it does a large adsorbed molecule, far too high. The methods' agreement is therefore also counted without it. A value “on a cluster” is a hybrid's on the slab, corrected to the named method on a cluster that is cut from it, and so isn't independent of that hybrid's."}], "members": [{"member": "0, (*Ge)₂(*SiH)Ge(OH), bond to *SiH (a dimer bond)", "note": "Its own record lists a doubt.", "r²SCAN+rVV10": -0.41, "HSE06-D3(BJ)": -0.27, "rev-vdW-DF2": -0.3, "RPBE": 0.22, "ωB97M-V": -0.5}, {"member": "1, (*Ge)₂Ge(OH)₂, bond to *Ge (a back bond)", "note": "Its own record lists a doubt.", "r²SCAN+rVV10": 0.15, "CCSD(T) on a cluster": 0.18, "HSE06-D3(BJ)": 0.3, "rev-vdW-DF2": 0.25, "RPBE": 0.61, "ωB97M-V": 0.12}, {"member": "2, (*Ge)Ge(OH)₃, bond to *Ge (a back bond)", "note": "Its own record lists a doubt. Earlier steps left its group in a pit, and the value includes the relief of any strain there.", "r²SCAN+rVV10": 0.24, "CCSD(T) on a cluster": 0.22, "HSE06-D3(BJ)": 0.39, "rev-vdW-DF2": 0.33, "RPBE": -0.36, "ωB97M-V": 0.26}], "agreement": {"margin": 0.03, "all methods but RPBE and CCSD(T) on a cluster": {"on_each_member's_sign": {"agree": 3, "disagree": 0}, "on_each_pair's_order": {"agree": 3, "disagree": 0}}, "all methods": {"on_each_member's_sign": {"agree": 1, "disagree": 2}, "on_each_pair's_order": {"agree": 1, "disagree": 2}}, "HSE06-D3(BJ) against r²SCAN+rVV10": {"on_each_member's_sign": {"agree": 3, "disagree": 0}, "on_each_pair's_order": {"agree": 3, "disagree": 0}, "mean_difference": 0.147, "mean_absolute_difference_as_percent_of_the_mean_size": 55.0, "mean_absolute_difference_in_changes_between_members_as_percent_of_their_mean_size": 1.5}, "rev-vdW-DF2 against r²SCAN+rVV10": {"on_each_member's_sign": {"agree": 3, "disagree": 0}, "on_each_pair's_order": {"agree": 3, "disagree": 0}, "mean_difference": 0.1, "mean_absolute_difference_as_percent_of_the_mean_size": 37.5, "mean_absolute_difference_in_changes_between_members_as_percent_of_their_mean_size": 3.1}, "ωB97M-V against r²SCAN+rVV10": {"on_each_member's_sign": {"agree": 3, "disagree": 0}, "on_each_pair's_order": {"agree": 3, "disagree": 0}, "mean_difference": -0.0333, "mean_absolute_difference_as_percent_of_the_mean_size": 17.5, "mean_absolute_difference_in_changes_between_members_as_percent_of_their_mean_size": 16.9}, "RPBE against r²SCAN+rVV10": {"on_each_member's_sign": {"agree": 1, "disagree": 2}, "on_each_pair's_order": {"agree": 1, "disagree": 2}, "mean_difference": 0.163, "mean_absolute_difference_as_percent_of_the_mean_size": 211.2, "mean_absolute_difference_in_changes_between_members_as_percent_of_their_mean_size": 189.2}, "CCSD(T) on a cluster against r²SCAN+rVV10": {"on_each_member's_sign": {"agree": 2, "disagree": 0}, "on_each_pair's_order": {"agree": 1, "disagree": 0}, "mean_difference": 0.005, "mean_absolute_difference_as_percent_of_the_mean_size": 12.8, "mean_absolute_difference_in_changes_between_members_as_percent_of_their_mean_size": 55.6}}}]}